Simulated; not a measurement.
{"formula": "EuBS3O12", "space_group": "C2/c", "property": "refractive index and optical absorption", "method": {"name": "r²SCAN by independent particles, moved to HSE06's gap, without excitons, local fields, phonons or spin–orbit coupling", "program": "dft", "known_error": "We have no test on magnets, and in our tests on 54 other crystals with direct gaps over 1.2 eV, it missed the refractive index measured below the gap by 3% on average."}, "notes": ["Spin–orbit coupling, which is left out, splits a partly filled f shell, and may change the gap and this spectrum markedly.", "The onsets share the error of HSE06's gap. We have no test on trivalent europium, whose empty 4f level may set the gap, and in our tests on three chalcogenides of divalent europium, whose gaps start from 4f levels, HSE06 was 1 to 1.5 eV narrower than the measured gap.", "The remaining notes are on the crystal's structure and ground state.", "r²SCAN puts Eu's filled 4f levels too high, which narrows the gap of a compound of divalent Eu or closes it, and its volume can be 5% too small. It also binds trivalent Eu too weakly, by about 0.6 eV for each Eu atom beyond its usual error, in our test against measurement.", "Beside the open 4f shell of trivalent Ce, Eu or Yb, the gap in r²SCAN usually opens at the 4f levels, and was 4 to 8 times too narrow in our tests on five oxides.", "r²SCAN can choose the wrong magnetic order, or give one to a crystal that really has none."], "caution": "Some of these results are doubtful; see the notes after them.", "values": {"refractive_index_at_long_wavelengths": 1.66, "electronic_permittivity": 2.74, "refractive_index_at_589_nm": 1.74, "refractive_index_at_589_nm_by_polarisation": {"at 5° from a": 1.68, "along b": 1.73, "nearly perpendicular to the ab plane": 1.8}, "birefringence_at_long_wavelengths": 0.069, "birefringence_at_589_nm": 0.126, "abbe_number": null, "onset_of_direct_absorption_at_1_per_μm_eV": 2.74, "onset_above_band_gap_eV": 0.0, "onset_of_direct_absorption_at_10_per_μm_eV": 2.78, "direct_absorption_at_589_nm_per_μm": 0, "efficiency_of_an_ideal_solar_cell_0.5_μm_thick_by_direct_absorption_percent": 8.0}, "structure": {"cell": {"a": 13.626, "b": 11.512, "c": 11.149, "beta": 93.5}, "sites": [["Eu", "8f", 0.1871, 0.0493, 0.1559], ["B", "8f", -0.0006, 0.3302, 0.9716], ["S", "8f", 0.0775, 0.1506, 0.4194], ["S", "8f", 0.1275, 0.4862, 0.0769], ["S", "8f", 0.1375, 0.2017, 0.8623], ["O", "8f", 0.0213, 0.1208, 0.1261], ["O", "8f", 0.0338, 0.2489, 0.8836], ["O", "8f", 0.0417, 0.4316, 0.5961], ["O", "8f", 0.0776, 0.2778, 0.4624], ["O", "8f", 0.0795, 0.3673, 0.0604], ["O", "8f", 0.111, 0.0795, 0.5215], ["O", "8f", 0.1202, 0.1089, 0.7753], ["O", "8f", 0.1493, 0.1512, 0.328], ["O", "8f", 0.1766, 0.4821, 0.4708], ["O", "8f", 0.1812, 0.16, 0.9769], ["O", "8f", 0.186, 0.4796, 0.1881], ["O", "8f", 0.1938, 0.2973, 0.8152]], "relaxed_in": "r²SCAN", "starting_structure": "a measured one from the Crystallography Open Database"}, "ground_state": {"method": "r²SCAN", "program": "dft", "energy_above_hull_meV_per_atom": 0, "magnetic_order": "ferromagnetic", "kind_of_order_is_decided_in_this_method": false}, "notes_on_the_results": {"notes": ["Every transition is moved up by 2.43 eV, which makes the least direct gap 2.74 eV, as in HSE06. That is also its band gap.", "The transition across r²SCAN's least direct gap, at Γ, is forbidden or nearly so: its Kane energy 2|p|²/m is under 0.01 eV. No transition at that point up to 3.0 eV higher has a mean Kane energy of 1 eV. But absorption is strong just above that gap, so the transition across the least direct gap doesn't describe the edge.", "Up to 10 eV, the mean ε₂, smoothed by 0.1 eV, has a peak of 2.5 at 2.9 eV.", "The mean index rises by 0.1760 from 656 to 486 nm, for an Abbe number of 4.2, which doesn't count, since the crystal absorbs at or near those wavelengths.", "Sunlight (AM1.5G) offers 3.6 mA/cm² above the band gap of 2.74 eV, of which a film 500 nm thick on a mirror, with no reflection at its front, absorbs 3.5. With only the radiative loss of a perfect absorber with that gap, a film's efficiency would be 8.0%. That is as uncertain as the absorption near the edge.", "The shift exceeds the gap that it corrects, so the strength of the absorption near the edge is uncertain. Where that absorption is strong, the index is uncertain too, even at long wavelengths. In a magnet one shift for all transitions is crude, and those within an ion's own shell, which colour many such crystals, are missing. Local fields, which are strong in a molecule or a molecular ion, would lower the index most along its bonds, and can halve the birefringence. r²SCAN misplaces the f levels of Eu, so the transitions from or to them are unreliable.", "The remaining notes are on the crystal's structure and ground state.", "Its Eu has a moment of about 6 μB, which marks it as trivalent, or nearly so. The real trivalent ion has no moment in its ground state, since its orbital moment, which is left out here, cancels its spin. r²SCAN also puts its one empty majority-spin 4f level at or just above the Fermi level, which closes any real gap or makes it far too narrow.", "The magnetic order is undecided, since the lowest states are too close to rank with confidence."]}, "run_times": {"this_property": ["HSE06 single point with band energies (68 atoms, 8 k-points, bands at 5 k-points, spin-polarised): 2.0 min on 32 vCPUs (AMD EPYC).", "r²SCAN single point with independent-particle optics (68 atoms, 48 k-points, 24-point k-mesh for the optics, 471 bands, k·p interpolation between the k-points, spin-polarised): 4.0 min on 16 vCPUs (AMD EPYC).", "r²SCAN single point with independent-particle optics (68 atoms, 48 k-points, 1 k-point for the optics, 125 empty bands, spin-polarised): 6.9 min on 32 vCPUs (Intel Xeon).", "Together these used 5.9 vCPU-hours."]}}